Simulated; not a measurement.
{"formula": "LaYPd4Ga2", "space_group": "Pmc2_1", "property": "electric field gradients and quadrupole couplings", "method": {"name": "r²SCAN", "program": "our DFT code", "known_error": "In our tests on 74 crystals, 83 quadrupole couplings of various elements lay typically 10% from the measured ones, and within 25% four times in five, though small ones can be far off."}, "notes": ["The gradients are for atoms at rest. Vzz is the tensor's principal value of largest size. A coupling is the size of eQVzz/h, for the isotope's tabulated quadrupole moment Q (Stone, IAEA, INDC(NDS)-0833, 2021). A site's number counts its element's sites in the structure's order."], "caution": "Some of these results are doubtful; see the notes after them.", "structure": {"cell": {"a": 7.079, "b": 5.743, "c": 7.486}, "sites": [["La", "2a", 0, 0.101, 0], ["Y", "2b", 0.5, 0.4026, 0.0653], ["Pd", "4c", 0.201, 0.3475, 0.3571], ["Pd", "4c", 0.3059, 0.1737, 0.714], ["Ga", "2a", 0, 0.402, 0.6504], ["Ga", "2b", 0.5, 0.1011, 0.4106]], "relaxed_in": "r²SCAN", "starting_structure": "a guess, made by putting other elements into another crystal's structure, and relaxing or resizing it with learned potentials"}, "values": {"sites": {"La": {"Vzz_1e21_V_per_m2": -5.76, "asymmetry": 0.19, "isotope": "139La", "quadrupole_coupling_size_MHz": 28.7, "highest_NQR_line_MHz": 6.13}, "Y": {"Vzz_1e21_V_per_m2": -4.23, "asymmetry": 0.61}, "Pd1": {"Vzz_1e21_V_per_m2": 7.99, "asymmetry": 0.92, "isotope": "105Pd", "quadrupole_coupling_size_MHz": 127, "highest_NQR_line_MHz": 34.2}, "Pd2": {"Vzz_1e21_V_per_m2": -7.19, "asymmetry": 0.74, "isotope": "105Pd", "quadrupole_coupling_size_MHz": 115, "highest_NQR_line_MHz": 31.6}, "Ga1": {"Vzz_1e21_V_per_m2": 6.09, "asymmetry": 0.08, "Vzz_axis": "at 89° to its shortest bond (to Pd)", "isotope": "69Ga", "quadrupole_coupling_size_MHz": 25.2, "highest_NQR_line_MHz": 12.6}, "Ga2": {"Vzz_1e21_V_per_m2": 5.99, "asymmetry": 0.14, "Vzz_axis": "at 78° to its shortest bond (to Pd)", "isotope": "69Ga", "quadrupole_coupling_size_MHz": 24.7, "highest_NQR_line_MHz": 12.4}}}, "ground_state": {"method": "r²SCAN", "program": "our DFT code", "energy_above_hull_meV_per_atom": 5, "magnetic_order": "none"}, "notes_on_the_results": {"notes": ["By Löwdin's projections, Ga1's p orbital along the axis of Vzz holds 0.69 electrons, and the two across it 0.84 each on average; Ga2's p orbital along the axis of Vzz holds 0.76 electrons, and the two across it 0.87 each on average. These counts move charge from anions to cations, so they compare only between sites with like neighbours, and to about 0.03 electron. In our tests an imbalance of under 0.2 electron followed the gradient poorly.", "The gradient at Pd1 and Pd2 is what is left of large parts that cancel. In our repeats of gradients over 0.3 × 10²¹ V/m² that passed our other checks, our DFT code's and VASP's sizes differed by over a quarter at 3 of 36 sites of Pd and 12 of 55 of Pt.", "At La, Y, Pd1 and Pd2, a coarser mesh of k-points may change the gradient by up to a quarter, or by 0.04 × 10²¹ V/m² where it is small.", "Where the asymmetry is near 1, Vzz's sign and axis say little."]}, "run_times": {"this_property": ["Our DFT code, r²SCAN single point with electric field gradients, 2 runs (16 atoms): 26 s (300 k-points) and 41 s (630 k-points) on 16 vCPUs (AMD EPYC).", "Our DFT code, r²SCAN single point (16 atoms, 300 k-points): 37 s on 16 vCPUs (AMD EPYC).", "Together these used 28 vCPU-minutes."]}}